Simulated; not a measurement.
{"material": "YGa on Ge(001)", "family": "metallic compounds on silicon and germanium", "design": {"semiconductor": "Ge", "face": "(001)", "contact": "YGa"}, "name": "YGa on Ge(001)", "semiconductor": "Ge", "semiconductor_face": "(001)", "contact": "YGa", "contact_structure": "relaxed from COD 2310244", "contact_space_group": "Cmcm", "spin": "none, so any magnetic order is left out", "terminating_element": null, "segregated_element": null, "method": "Periodic cells of alternating semiconductor and contact, each with two interfaces and its own orientation of the contact, which takes the strain. The learned potential PET-MAD chose each cell's endings and arrangement. Our DFT code then relaxed all but the semiconductor's middle in r²SCAN (PAW, 480 eV). A barrier joins r²SCAN's Fermi level to the bulk's HSE06 band edges through the electrostatic potential in that middle, with spin–orbit coupling in the valence edge. It and the interface energy are means of the cell's two interfaces. The interface energy is against the bulk semiconductor and the strained contact, whose strain energy is the learned potential's, at the chemical potentials given, which are in the middle of any range that is left free, and against the pure element for any added atoms. That with no reservoir has each cell at the potentials that favour it least, of those that the two crystals allow. A relaxation has settled once its forces are under 0.12 eV/Å and the next step promises under 0.03 eV, or once they are under 0.35 eV/Å and two steps have gained under 0.03 eV.", "check_against_measurements": {"summary": "This method failed its comparison with measurements on such contacts. Against published barriers of 12 compound contacts on Si and Ge, half of them sputtered nitrides and most with one reading, it was 0.30 eV off (root mean square). The difference between two contacts was 0.36 eV off, which is worse than the 0.26 eV of predicting none, and had the right sign in only 7 of 18 pairs that differ by 0.2 eV or more. Three of the nitrides, including the worst miss, had an amorphous layer at the interface, which the calculation lacks, but it fails without them too. SiGe and interface energies are unchecked. So these values are this method's, and aren't known to be a real contact's.", "properties": {}}, "known_limit": "In the comparison with measurements, six of the seven contacts on Ge whose electron barriers were calculated under 0.35 eV measure 0.49 to 0.60 eV. So a low calculated electron barrier on Ge, or a high one for holes, is probably not a real contact's.", "notes": ["every interface is clean and at 0 K; the search lets the outer 3 to 4 Å of each crystal mix, which for a reactive metal can take up most or all of the contact, as that may be only 11 Å thick", "the search is short and can miss the lowest arrangement, and the barriers have no image lowering or band bending", "the k-mesh is shifted to leave out the zone's centre, so states at a band's very edge aren't sampled; a negative barrier means that the Fermi level lies in the band, and its size is rough", "VASP supplied the band edges' small steps from the k-mesh to the true extrema, and the spin–orbit shift"], "caution": "Some of these results are doubtful; see the notes after them.", "electron_barrier_eV": 0.41, "hole_barrier_eV": 0.25, "hse06_band_gap_eV": 0.65, "interface_energy_J_per_m2": -0.33, "interface_energy_with_no_reservoir_J_per_m2": 0.37, "values_are": "means over the cells", "cells_without_a_result": 0, "barrier_standard_error_eV": 0.08, "barrier_standard_error_is": "from the difference between a cell's two interfaces", "chemical_potentials_against_the_elements_eV": {"Ge": 0.0, "Y": -0.78, "Ga": -0.78}, "cells": [{"contact_face": "(110)", "contact_strains_percent": [-2.8, -6.9], "area_angstrom2": 64.4, "formula": "Ga18Ge64Y27", "electron_barrier_eV": 0.46, "hole_barrier_eV": 0.19, "interface_energy_J_per_m2": -0.57, "rough_electron_barriers_at_the_semiconductors_upper_and_lower_faces_from_the_field_in_its_middle_eV": [0.16, 0.76], "depth_of_the_deepest_atom_whose_bonding_differs_from_the_bulks_angstrom": 4.1, "k_mesh": [6, 2, 1], "largest_force_eV_per_angstrom": 0.114, "relaxation_settled": true, "thickest_mixed_layer_angstrom": 3.7, "contact_atoms": 45, "contact_atoms_over_3.6_angstrom_from_the_semiconductors": 20, "structure_from_the_learned_potential": {"lattice_angstrom": [[4.013, 4.013, 0.0], [-8.027, 8.027, 0.0], [1.508, -0.579, 38.715]], "species": ["Ga", "Ga", "Ga", "Ga", "Ga", "Ga", "Y", "Y", "Y", "Ge", "Y", "Y", "Ge", "Ge", "Ge", "Ge", "Y", "Ge", "Y", "Y", "Ge", "Ge", "Ge", "Ge", "Ge", "Ge", "Ge", "Ge", "Ge", "Ge", "Ge", "Ge", "Ge", "Ge", "Ge", "Ge", "Ge", "Ge", "Ge", "Ge", "Ge", "Ge", "Ge", "Ge", "Ge", "Ge", "Ge", "Ge", "Ge", "Ge", "Ge", "Ge", "Ge", "Ge", "Ge", "Ge", "Ge", "Ge", "Ge", "Ge", "Ge", "Ge", "Ge", "Ge", "Ge", "Ge", "Ge", "Ge", "Ge", "Ge", "Ge", "Ge", "Ge", "Ge", "Y", "Y", "Y", "Y", "Ge", "Ge", "Ge", "Ge", "Y", "Y", "Y", "Ga", "Ga", "Ga", "Ga", "Ga", "Ga", "Y", "Y", "Y", "Y", "Y", "Y", "Ga", "Ga", "Ga", "Ga", "Ga", "Ga", "Y", "Y", "Y", "Y", "Y", "Y"], "cartesian_positions_angstrom": [[-1.896, 7.676, -15.238], [-4.487, 10.336, -15.042], [0.852, 5.039, -15.0], [-1.624, 5.218, -14.551], [-4.369, 7.918, -14.535], [1.136, 2.565, -14.352], [-2.139, 9.901, -13.262], [-0.694, 0.55, -13.205], [0.206, 7.506, -13.131], [-3.059, 6.53, -12.789], [-0.207, 4.082, -12.228], [-5.244, 9.198, -11.854], [-2.208, 2.065, -11.351], [-2.174, 7.943, -10.93], [-7.23, 7.276, -10.883], [2.162, 3.686, -10.439], [-4.27, 5.998, -9.797], [-2.131, 4.091, -9.989], [-0.045, 2.083, -9.219], [-0.22, 6.188, -9.161], [-5.916, 8.2, -8.826], [2.011, 4.337, -8.078], [-0.217, 4.02, -7.037], [-7.803, 7.934, -7.068], [-0.798, 8.165, -7.156], [-3.466, 7.92, -7.214], [0.025, 1.966, -5.651], [-0.054, 6.141, -5.73], [-4.034, 6.019, -5.703], [-3.976, 9.884, -5.721], [-2.007, 10.033, -4.257], [2.007, 2.007, -4.257], [2.007, 6.02, -4.257], [-2.007, 6.02, -4.257], [-6.02, 8.027, -2.838], [2.007, 4.013, -2.838], [-2.007, 4.013, -2.838], [-2.007, 8.027, -2.838], [0.0, 8.027, -1.419], [-4.013, 8.027, -1.419], [4.013, 4.013, -1.419], [0.0, 4.013, -1.419], [-4.013, 6.02, 0.0], [-4.013, 10.033, 0.0], [0.0, 2.007, 0.0], [0.0, 6.02, 0.0], [2.007, 6.02, 1.419], [-2.007, 6.02, 1.419], [-2.007, 10.033, 1.419], [2.007, 2.007, 1.419], [-2.007, 4.013, 2.838], [-2.007, 8.027, 2.838], [-6.02, 8.027, 2.838], [2.007, 4.013, 2.838], [4.013, 4.013, 4.257], [0.0, 4.013, 4.257], [0.0, 8.027, 4.257], [-4.013, 8.027, 4.257], [-0.012, 2.002, 5.697], [-0.025, 6.016, 5.7], [-4.003, 6.007, 5.668], [-3.994, 10.052, 5.674], [2.034, 2.111, 7.091], [-1.975, 10.026, 7.095], [-2.046, 5.93, 7.148], [-2.04, 1.989, 7.134], [-5.828, 8.092, 8.443], [1.798, 4.045, 8.652], [-2.04, 8.0, 8.513], [-1.903, 3.938, 8.636], [0.109, 0.36, 9.718], [-3.987, 8.174, 10.18], [-0.13, 7.843, 10.154], [-0.014, 4.314, 11.972], [-5.895, 6.096, 10.761], [-1.88, 2.091, 10.968], [-6.009, 10.274, 10.978], [-2.21, 5.87, 10.805], [-3.821, 11.803, 12.174], [-1.43, 3.259, 13.716], [-4.097, 6.101, 13.489], [1.581, 1.115, 13.801], [-0.491, 6.841, 13.824], [1.987, 4.152, 14.123], [-3.353, 9.411, 13.956], [-2.529, 4.938, 15.261], [0.045, 2.184, 15.497], [-5.212, 7.533, 15.327], [0.313, -0.337, 15.922], [-2.493, 2.403, 16.054], [-5.032, 5.011, 15.848], [-0.314, 4.506, 17.146], [-2.912, 7.178, 17.076], [2.412, 1.814, 17.11], [-3.562, 3.935, 18.284], [-6.199, 6.564, 18.216], [-0.878, 1.194, 18.264], [-1.474, 5.977, 19.437], [-4.141, 8.674, 19.413], [1.211, 3.274, 19.452], [-1.217, 3.532, 20.101], [-3.91, 6.248, 20.083], [1.448, 0.844, 20.109], [0.863, 5.589, 21.288], [-1.851, 8.31, 21.256], [3.521, 2.941, 21.349], [-2.445, 5.012, 22.376], [-5.108, 7.706, 22.438], [0.268, 2.324, 22.473]]}, "structure_relaxed_in_r2scan": {"lattice_angstrom": [[4.013, 4.013, 0.0], [-8.027, 8.027, 0.0], [1.521, -0.562, 38.679]], "species": ["Ga", "Ga", "Ga", "Ga", "Ga", "Ga", "Y", "Y", "Y", "Ge", "Y", "Y", "Ge", "Ge", "Ge", "Ge", "Y", "Ge", "Y", "Y", "Ge", "Ge", "Ge", "Ge", "Ge", "Ge", "Ge", "Ge", "Ge", "Ge", "Ge", "Ge", "Ge", "Ge", "Ge", "Ge", "Ge", "Ge", "Ge", "Ge", "Ge", "Ge", "Ge", "Ge", "Ge", "Ge", "Ge", "Ge", "Ge", "Ge", "Ge", "Ge", "Ge", "Ge", "Ge", "Ge", "Ge", "Ge", "Ge", "Ge", "Ge", "Ge", "Ge", "Ge", "Ge", "Ge", "Ge", "Ge", "Ge", "Ge", "Ge", "Ge", "Ge", "Ge", "Y", "Y", "Y", "Y", "Ge", "Ge", "Ge", "Ge", "Y", "Y", "Y", "Ga", "Ga", "Ga", "Ga", "Ga", "Ga", "Y", "Y", "Y", "Y", "Y", "Y", "Ga", "Ga", "Ga", "Ga", "Ga", "Ga", "Y", "Y", "Y", "Y", "Y", "Y"], "cartesian_positions_angstrom": [[-1.892, 7.655, -15.206], [-4.488, 10.348, -15.069], [0.832, 5.03, -15.0], [-1.613, 5.197, -14.506], [-4.397, 7.955, -14.538], [1.162, 2.574, -14.374], [-2.156, 9.923, -13.245], [-0.67, 0.556, -13.208], [0.2, 7.527, -13.024], [-3.103, 6.552, -12.848], [-0.155, 4.041, -12.233], [-5.245, 9.23, -11.888], [-2.178, 2.037, -11.337], [-2.212, 7.916, -10.942], [-7.211, 7.359, -10.871], [2.204, 3.654, -10.385], [-4.325, 5.998, -9.814], [-2.142, 4.1, -10.092], [-0.061, 2.087, -9.21], [-0.223, 6.202, -9.104], [-5.919, 8.22, -8.798], [1.996, 4.405, -8.03], [-0.203, 4.018, -7.014], [-7.809, 7.934, -7.059], [-0.764, 8.184, -7.114], [-3.447, 7.894, -7.205], [0.021, 1.964, -5.654], [-0.038, 6.14, -5.713], [-4.03, 6.035, -5.667], [-3.976, 9.874, -5.727], [-2.007, 10.033, -4.257], [2.007, 2.007, -4.257], [2.007, 6.02, -4.257], [-2.007, 6.02, -4.257], [-6.02, 8.027, -2.838], [2.007, 4.013, -2.838], [-2.007, 4.013, -2.838], [-2.007, 8.027, -2.838], [0.0, 8.027, -1.419], [-4.013, 8.027, -1.419], [4.013, 4.013, -1.419], [0.0, 4.013, -1.419], [-4.013, 6.02, 0.0], [-4.013, 10.033, 0.0], [0.0, 2.007, 0.0], [0.0, 6.02, 0.0], [2.007, 6.02, 1.419], [-2.007, 6.02, 1.419], [-2.007, 10.033, 1.419], [2.007, 2.007, 1.419], [-2.007, 4.013, 2.838], [-2.007, 8.027, 2.838], [-6.02, 8.027, 2.838], [2.007, 4.013, 2.838], [4.013, 4.013, 4.257], [0.0, 4.013, 4.257], [0.0, 8.027, 4.257], [-4.013, 8.027, 4.257], [-0.006, 2.005, 5.693], [-0.012, 6.018, 5.695], [-3.995, 6.014, 5.662], [-4.005, 10.049, 5.673], [2.033, 2.11, 7.094], [-1.972, 10.051, 7.075], [-2.036, 5.937, 7.131], [-2.025, 1.978, 7.113], [-5.829, 8.106, 8.455], [1.804, 4.047, 8.647], [-2.016, 8.036, 8.495], [-1.872, 3.924, 8.594], [0.108, 0.391, 9.728], [-3.949, 8.219, 10.158], [-0.069, 7.89, 10.084], [-0.078, 4.318, 11.973], [-5.816, 6.126, 10.82], [-1.888, 2.093, 10.97], [-6.012, 10.272, 10.983], [-2.13, 5.916, 10.649], [-3.834, 11.791, 12.185], [-1.446, 3.218, 13.747], [-4.03, 6.096, 13.542], [1.588, 1.131, 13.768], [-0.534, 6.827, 13.757], [1.934, 4.129, 14.087], [-3.4, 9.305, 13.872], [-2.54, 4.909, 15.274], [0.027, 2.138, 15.486], [-5.264, 7.511, 15.321], [0.276, -0.383, 15.885], [-2.525, 2.395, 16.042], [-5.056, 5.002, 15.855], [-0.328, 4.463, 17.144], [-2.945, 7.154, 17.06], [2.386, 1.798, 17.113], [-3.572, 3.934, 18.303], [-6.214, 6.557, 18.226], [-0.893, 1.185, 18.254], [-1.49, 5.965, 19.412], [-4.164, 8.656, 19.401], [1.198, 3.265, 19.436], [-1.217, 3.532, 20.118], [-3.909, 6.245, 20.097], [1.439, 0.856, 20.102], [0.861, 5.582, 21.273], [-1.846, 8.308, 21.243], [3.516, 2.962, 21.34], [-2.434, 5.02, 22.394], [-5.098, 7.716, 22.391], [0.274, 2.351, 22.453]]}}, {"contact_face": "(001)", "contact_strains_percent": [6.0, -3.1], "area_angstrom2": 48.3, "formula": "Ga12Ge57Y17", "electron_barrier_eV": 0.23, "hole_barrier_eV": 0.43, "interface_energy_J_per_m2": -0.4, "rough_electron_barriers_at_the_semiconductors_upper_and_lower_faces_from_the_field_in_its_middle_eV": [0.36, 0.09], "k_mesh": [6, 4, 1], "largest_force_eV_per_angstrom": 0.073, "relaxation_settled": true, "thickest_mixed_layer_angstrom": 2.9, "contact_atoms": 29, "contact_atoms_over_3.6_angstrom_from_the_semiconductors": 12, "structure_from_the_learned_potential": {"lattice_angstrom": [[4.013, 4.013, 0.0], [-8.027, 4.013, 0.0], [0.102, -0.98, 40.941]], "species": ["Y", "Ga", "Y", "Ga", "Ge", "Ga", "Y", "Y", "Ge", "Ge", "Y", "Y", "Ge", "Ge", "Ge", "Ge", "Ge", "Ge", "Ge", "Ge", "Ge", "Ge", "Ge", "Ge", "Ge", "Ge", "Ge", "Ge", "Ge", "Ge", "Ge", "Ge", "Ge", "Ge", "Ge", "Ge", "Ge", "Ge", "Ge", "Ge", "Ge", "Ge", "Ge", "Ge", "Ge", "Ge", "Ge", "Ge", "Ge", "Ge", "Ge", "Ge", "Ge", "Ge", "Ge", "Ge", "Ge", "Ge", "Ge", "Ge", "Ge", "Ge", "Ge", "Y", "Y", "Y", "Ge", "Ge", "Ge", "Y", "Ga", "Y", "Ga", "Ga", "Ga", "Y", "Y", "Ga", "Ga", "Ga", "Y", "Y", "Ga", "Ga", "Y", "Y"], "cartesian_positions_angstrom": [[-0.826, 0.895, -16.867], [2.067, 2.115, -16.854], [-4.813, 2.888, -16.769], [-1.906, 4.048, -16.754], [-6.602, 4.593, -14.955], [-2.363, 2.493, -14.771], [-3.758, 5.782, -14.721], [0.491, 3.478, -14.503], [-0.63, 6.143, -13.704], [-0.814, 0.531, -13.66], [-6.022, 4.112, -12.142], [-2.216, 3.966, -12.095], [0.016, 2.246, -11.74], [-4.034, 6.182, -11.611], [-0.012, 5.744, -11.287], [2.006, 2.13, -10.059], [-1.856, 1.928, -10.012], [-2.114, 6.014, -9.899], [-6.018, 4.085, -8.578], [-2.024, 3.962, -8.535], [2.047, 4.013, -8.52], [0.005, 4.032, -7.125], [-4.029, 3.999, -7.116], [-7.993, 4.021, -7.098], [-4.007, 6.011, -5.688], [0.004, 2.024, -5.686], [-0.006, 6.022, -5.678], [-2.007, 2.007, -4.257], [-2.007, 6.02, -4.257], [-6.02, 6.02, -4.257], [-2.007, 4.013, -2.838], [-6.02, 4.013, -2.838], [2.007, 4.013, -2.838], [0.0, 0.0, -1.419], [0.0, 4.013, -1.419], [-4.013, 4.013, -1.419], [0.0, 2.007, 0.0], [0.0, 6.02, 0.0], [-4.013, 6.02, 0.0], [-2.007, 6.02, 1.419], [2.007, 2.007, 1.419], [-2.007, 2.007, 1.419], [-6.02, 4.013, 2.838], [2.007, 4.013, 2.838], [-2.007, 4.013, 2.838], [0.0, 4.013, 4.257], [-4.013, 4.013, 4.257], [-8.027, 4.013, 4.257], [-0.014, 6.018, 5.688], [-4.011, 6.022, 5.682], [0.003, 2.005, 5.688], [2.017, 2.02, 7.113], [-2.014, 2.005, 7.103], [-2.022, 5.98, 7.129], [-6.006, 4.004, 8.511], [1.995, 4.034, 8.546], [-2.043, 3.973, 8.587], [0.03, 0.136, 9.929], [-4.092, 3.843, 10.05], [-0.031, 4.024, 10.02], [-4.234, 6.072, 11.217], [-0.116, 2.047, 11.535], [-0.327, 5.861, 11.771], [-2.326, 3.786, 12.433], [1.946, 4.077, 12.507], [-6.024, 4.711, 13.063], [-3.526, 6.468, 13.586], [0.696, 2.756, 14.946], [-3.658, 4.512, 15.062], [-0.637, 5.733, 14.799], [-1.791, 2.548, 15.449], [3.366, 3.722, 15.968], [-5.91, 4.943, 16.226], [1.638, 5.584, 17.956], [-2.506, 7.463, 18.192], [0.369, 2.764, 18.02], [-3.524, 4.545, 18.05], [-0.856, 5.55, 17.586], [-1.826, 3.072, 20.125], [-5.84, 5.081, 20.122], [-0.713, 5.958, 20.362], [3.261, 3.927, 20.098], [1.578, 5.509, 22.164], [-2.483, 7.573, 22.135], [0.418, 2.676, 22.124], [-3.564, 4.666, 22.196]]}, "structure_relaxed_in_r2scan": {"lattice_angstrom": [[4.013, 4.013, 0.0], [-8.027, 4.013, 0.0], [0.103, -0.98, 40.921]], "species": ["Y", "Ga", "Y", "Ga", "Ge", "Ga", "Y", "Y", "Ge", "Ge", "Y", "Y", "Ge", "Ge", "Ge", "Ge", "Ge", "Ge", "Ge", "Ge", "Ge", "Ge", "Ge", "Ge", "Ge", "Ge", "Ge", "Ge", "Ge", "Ge", "Ge", "Ge", "Ge", "Ge", "Ge", "Ge", "Ge", "Ge", "Ge", "Ge", "Ge", "Ge", "Ge", "Ge", "Ge", "Ge", "Ge", "Ge", "Ge", "Ge", "Ge", "Ge", "Ge", "Ge", "Ge", "Ge", "Ge", "Ge", "Ge", "Ge", "Ge", "Ge", "Ge", "Y", "Y", "Y", "Ge", "Ge", "Ge", "Y", "Ga", "Y", "Ga", "Ga", "Ga", "Y", "Y", "Ga", "Ga", "Ga", "Y", "Y", "Ga", "Ga", "Y", "Y"], "cartesian_positions_angstrom": [[-0.842, 0.91, -16.826], [2.101, 2.116, -16.84], [-4.809, 2.894, -16.737], [-1.889, 4.053, -16.742], [-6.583, 4.599, -14.945], [-2.376, 2.557, -14.737], [-3.739, 5.8, -14.656], [0.514, 3.495, -14.478], [-0.629, 6.133, -13.675], [-0.819, 0.583, -13.733], [-6.052, 4.082, -12.136], [-2.231, 3.952, -12.065], [0.024, 2.221, -11.698], [-4.065, 6.154, -11.559], [-0.032, 5.691, -11.273], [1.981, 2.11, -10.014], [-1.872, 1.919, -10.004], [-2.13, 6.019, -9.888], [-6.03, 4.083, -8.547], [-2.026, 3.956, -8.532], [2.03, 4.013, -8.498], [-0.01, 4.021, -7.117], [-4.027, 3.994, -7.114], [-8.008, 4.025, -7.086], [-4.008, 6.012, -5.688], [0.004, 2.02, -5.678], [-0.007, 6.015, -5.678], [-2.007, 2.007, -4.257], [-2.007, 6.02, -4.257], [-6.02, 6.02, -4.257], [-2.007, 4.013, -2.838], [-6.02, 4.013, -2.838], [2.007, 4.013, -2.838], [0.0, 0.0, -1.419], [0.0, 4.013, -1.419], [-4.013, 4.013, -1.419], [0.0, 2.007, 0.0], [0.0, 6.02, 0.0], [-4.013, 6.02, 0.0], [-2.007, 6.02, 1.419], [2.007, 2.007, 1.419], [-2.007, 2.007, 1.419], [-6.02, 4.013, 2.838], [2.007, 4.013, 2.838], [-2.007, 4.013, 2.838], [0.0, 4.013, 4.257], [-4.013, 4.013, 4.257], [-8.027, 4.013, 4.257], [-0.007, 6.018, 5.683], [-4.018, 6.022, 5.678], [0.002, 2.004, 5.68], [2.009, 2.014, 7.11], [-2.006, 2.01, 7.097], [-2.022, 5.993, 7.113], [-6.013, 3.999, 8.499], [1.999, 4.034, 8.523], [-2.021, 3.988, 8.56], [0.021, 0.104, 9.921], [-4.078, 3.872, 10.009], [-0.019, 4.04, 10.015], [-4.366, 6.058, 11.187], [-0.108, 2.029, 11.515], [-0.318, 5.912, 11.756], [-2.298, 3.832, 12.38], [1.902, 4.104, 12.498], [-6.023, 4.731, 13.105], [-3.536, 6.447, 13.533], [0.689, 2.74, 14.954], [-3.65, 4.5, 15.026], [-0.643, 5.694, 14.805], [-1.794, 2.483, 15.389], [3.352, 3.716, 15.941], [-5.911, 4.912, 16.213], [1.648, 5.55, 17.983], [-2.515, 7.482, 18.19], [0.365, 2.769, 17.989], [-3.492, 4.522, 18.015], [-0.836, 5.589, 17.617], [-1.795, 3.076, 20.136], [-5.793, 5.075, 20.107], [-0.727, 5.974, 20.387], [3.268, 3.929, 20.109], [1.576, 5.543, 22.173], [-2.488, 7.618, 22.142], [0.439, 2.677, 22.126], [-3.544, 4.679, 22.188]]}}, {"contact_face": "(110)", "contact_strains_percent": [4.7, -2.8], "area_angstrom2": 96.6, "formula": "Ga24Ge96Y36", "electron_barrier_eV": 0.56, "hole_barrier_eV": 0.09, "interface_energy_J_per_m2": -0.26, "depth_of_the_deepest_atom_whose_bonding_differs_from_the_bulks_angstrom": 4.2, "k_mesh": [6, 2, 1], "largest_force_eV_per_angstrom": 0.027, "relaxation_settled": true, "thickest_mixed_layer_angstrom": 2.0, "contact_atoms": 60, "contact_atoms_over_3.6_angstrom_from_the_semiconductors": 40, "structure_from_the_learned_potential": {"lattice_angstrom": [[4.013, 4.013, 0.0], [-12.04, 12.04, 0.0], [-2.585, 2.768, 37.815]], "species": ["Ga", "Ga", "Ga", "Ga", "Ga", "Ga", "Ga", "Ga", "Y", "Y", "Y", "Y", "Y", "Y", "Y", "Y", "Ge", "Ge", "Ge", "Ge", "Ge", "Ge", "Ge", "Y", "Ge", "Ge", "Ge", "Ge", "Ge", "Y", "Ge", "Ge", "Ge", "Ge", "Ge", "Ge", "Ge", "Ge", "Ge", "Ge", "Ge", "Ge", "Ge", "Ge", "Ge", "Ge", "Ge", "Ge", "Ge", "Ge", "Ge", "Ge", "Ge", "Ge", "Ge", "Ge", "Ge", "Ge", "Ge", "Ge", "Ge", "Ge", "Ge", "Ge", "Ge", "Ge", "Ge", "Ge", "Ge", "Ge", "Ge", "Ge", "Ge", "Ge", "Ge", "Ge", "Ge", "Ge", "Ge", "Ge", "Ge", "Ge", "Ge", "Ge", "Ge", "Ge", "Ge", "Ge", "Ge", "Ge", "Ge", "Ge", "Ge", "Ge", "Ge", "Ge", "Ge", "Ge", "Ge", "Ge", "Ge", "Ge", "Ge", "Ge", "Ge", "Ge", "Ge", "Y", "Y", "Ge", "Ge", "Ge", "Ge", "Ge", "Ge", "Ge", "Y", "Y", "Y", "Y", "Y", "Y", "Y", "Y", "Ga", "Ga", "Ga", "Ga", "Ga", "Ga", "Ga", "Ga", "Y", "Y", "Y", "Y", "Y", "Y", "Y", "Y", "Ga", "Ga", "Ga", "Ga", "Ga", "Ga", "Ga", "Ga", "Y", "Y", "Y", "Y", "Y", "Y", "Y", "Y"], "cartesian_positions_angstrom": [[-5.398, 13.522, -14.562], [3.622, 4.463, -14.53], [-2.372, 10.506, -14.487], [0.631, 7.448, -14.458], [-7.918, 13.99, -13.922], [-4.877, 11.01, -13.898], [1.076, 4.92, -13.887], [-1.905, 7.963, -13.796], [-3.878, 5.956, -12.884], [-6.918, 9.091, -12.862], [-0.84, 2.885, -12.804], [-9.91, 12.008, -12.844], [-6.324, 12.567, -11.624], [2.666, 3.488, -11.613], [-0.389, 6.548, -11.449], [-3.326, 9.507, -11.408], [-5.435, 7.529, -11.028], [-2.3, 4.488, -10.95], [-8.365, 10.58, -10.83], [0.719, 1.404, -10.748], [-5.999, 10.152, -9.956], [2.294, 5.896, -9.966], [-8.884, 13.113, -9.832], [-3.943, 5.997, -9.199], [-1.952, 8.022, -8.818], [-1.855, 3.866, -8.53], [-6.024, 8.136, -8.577], [2.257, 3.756, -8.565], [-6.039, 12.19, -8.539], [-6.657, 15.001, -9.015], [-8.198, 12.098, -7.284], [-3.899, 8.133, -7.154], [-0.016, 7.914, -7.148], [0.188, 3.978, -7.179], [-4.04, 12.075, -7.134], [4.102, 4.125, -6.91], [-8.035, 10.097, -5.725], [-8.046, 14.038, -5.696], [-4.002, 6.02, -5.735], [-3.998, 10.092, -5.677], [-0.005, 2.099, -5.613], [0.016, 5.951, -5.695], [-2.007, 10.033, -4.257], [-6.02, 10.033, -4.257], [2.007, 6.02, -4.257], [-2.007, 6.02, -4.257], [-6.02, 14.047, -4.257], [2.007, 2.007, -4.257], [-6.02, 8.027, -2.838], [-6.02, 12.04, -2.838], [-2.007, 4.013, -2.838], [-2.007, 8.027, -2.838], [-10.033, 12.04, -2.838], [2.007, 4.013, -2.838], [0.0, 8.027, -1.419], [-4.013, 8.027, -1.419], [4.013, 4.013, -1.419], [0.0, 4.013, -1.419], [-4.013, 12.04, -1.419], [-8.027, 12.04, -1.419], [-4.013, 6.02, 0.0], [-4.013, 10.033, 0.0], [0.0, 2.007, 0.0], [0.0, 6.02, 0.0], [-8.027, 10.033, 0.0], [-8.027, 14.047, 0.0], [2.007, 6.02, 1.419], [-2.007, 6.02, 1.419], [-6.02, 14.047, 1.419], [2.007, 2.007, 1.419], [-2.007, 10.033, 1.419], [-6.02, 10.033, 1.419], [-2.007, 4.013, 2.838], [-2.007, 8.027, 2.838], [-10.033, 12.04, 2.838], [2.007, 4.013, 2.838], [-6.02, 8.027, 2.838], [-6.02, 12.04, 2.838], [4.013, 4.013, 4.257], [0.0, 4.013, 4.257], [-4.013, 12.04, 4.257], [-8.027, 12.04, 4.257], [0.0, 8.027, 4.257], [-4.013, 8.027, 4.257], [0.019, 2.025, 5.703], [0.036, 6.014, 5.71], [-8.009, 10.013, 5.647], [-8.039, 14.042, 5.647], [-4.048, 6.018, 5.7], [-4.015, 10.045, 5.712], [-6.013, 13.953, 6.997], [-2.025, 5.964, 7.092], [-6.048, 10.102, 7.119], [-9.994, 14.047, 7.125], [-6.043, 6.02, 7.188], [2.043, 5.962, 7.178], [-10.126, 11.908, 8.328], [-1.98, 3.994, 8.567], [-6.012, 8.151, 8.582], [-6.214, 12.085, 8.583], [-2.132, 7.913, 8.59], [2.194, 3.946, 8.715], [-8.192, 8.172, 9.951], [-8.273, 12.297, 9.973], [0.02, 3.88, 9.962], [-0.001, 7.926, 10.003], [-4.08, 8.051, 10.247], [0.666, 1.076, 10.43], [-2.083, 10.065, 10.623], [2.863, 2.995, 11.259], [-8.322, 10.167, 11.372], [-0.014, 5.911, 11.381], [-6.734, 14.674, 12.156], [2.359, 5.493, 12.252], [-3.714, 11.589, 12.374], [-4.588, 4.527, 12.442], [-2.688, 6.566, 12.84], [-5.62, 9.524, 12.865], [-8.674, 12.59, 13.016], [0.316, 3.507, 13.054], [-9.188, 9.185, 14.22], [-0.104, 0.057, 14.272], [0.909, 6.986, 14.287], [-6.141, 6.102, 14.305], [-4.102, 8.11, 15.211], [-7.082, 11.152, 15.298], [-1.128, 5.064, 15.317], [1.916, 2.088, 15.337], [-6.639, 8.624, 15.877], [-3.631, 5.57, 15.91], [-9.624, 11.614, 15.948], [-0.606, 2.552, 15.985], [-1.639, 7.583, 17.05], [-4.623, 10.602, 17.063], [-7.619, 13.613, 17.1], [1.389, 4.573, 17.099], [-5.058, 7.181, 18.124], [-8.034, 10.174, 18.157], [0.988, 1.138, 18.183], [-2.059, 4.159, 18.164], [-3.028, 9.192, 19.318], [-6.011, 12.193, 19.338], [3.004, 3.165, 19.328], [-0.034, 6.182, 19.319], [-2.579, 6.648, 19.893], [-5.563, 9.649, 19.913], [-8.554, 12.658, 19.915], [0.449, 3.635, 19.906], [-4.571, 4.658, 21.078], [-7.547, 7.65, 21.114], [-10.544, 10.672, 21.076], [-1.55, 1.654, 21.055], [-3.968, 8.242, 22.171], [-6.951, 11.262, 22.189], [2.062, 2.232, 22.138], [-0.971, 5.232, 22.136]]}, "structure_relaxed_in_r2scan": {"lattice_angstrom": [[4.013, 4.013, 0.0], [-12.04, 12.04, 0.0], [-2.474, 2.844, 37.787]], "species": ["Ga", "Ga", "Ga", "Ga", "Ga", "Ga", "Ga", "Ga", "Y", "Y", "Y", "Y", "Y", "Y", "Y", "Y", "Ge", "Ge", "Ge", "Ge", "Ge", "Ge", "Ge", "Y", "Ge", "Ge", "Ge", "Ge", "Ge", "Y", "Ge", "Ge", "Ge", "Ge", "Ge", "Ge", "Ge", "Ge", "Ge", "Ge", "Ge", "Ge", "Ge", "Ge", "Ge", "Ge", "Ge", "Ge", "Ge", "Ge", "Ge", "Ge", "Ge", "Ge", "Ge", "Ge", "Ge", "Ge", "Ge", "Ge", "Ge", "Ge", "Ge", "Ge", "Ge", "Ge", "Ge", "Ge", "Ge", "Ge", "Ge", "Ge", "Ge", "Ge", "Ge", "Ge", "Ge", "Ge", "Ge", "Ge", "Ge", "Ge", "Ge", "Ge", "Ge", "Ge", "Ge", "Ge", "Ge", "Ge", "Ge", "Ge", "Ge", "Ge", "Ge", "Ge", "Ge", "Ge", "Ge", "Ge", "Ge", "Ge", "Ge", "Ge", "Ge", "Ge", "Ge", "Y", "Y", "Ge", "Ge", "Ge", "Ge", "Ge", "Ge", "Ge", "Y", "Y", "Y", "Y", "Y", "Y", "Y", "Y", "Ga", "Ga", "Ga", "Ga", "Ga", "Ga", "Ga", "Ga", "Y", "Y", "Y", "Y", "Y", "Y", "Y", "Y", "Ga", "Ga", "Ga", "Ga", "Ga", "Ga", "Ga", "Ga", "Y", "Y", "Y", "Y", "Y", "Y", "Y", "Y"], "cartesian_positions_angstrom": [[-5.433, 13.498, -14.562], [3.594, 4.462, -14.531], [-2.418, 10.502, -14.473], [0.6, 7.437, -14.456], [-7.956, 13.985, -13.908], [-4.918, 11.011, -13.879], [1.06, 4.915, -13.857], [-1.933, 7.952, -13.749], [-3.913, 5.95, -12.826], [-6.929, 9.102, -12.784], [-0.878, 2.887, -12.767], [-9.923, 11.988, -12.851], [-6.365, 12.6, -11.591], [2.623, 3.498, -11.666], [-0.317, 6.589, -11.376], [-3.383, 9.47, -11.341], [-5.481, 7.455, -11.0], [-2.255, 4.583, -10.948], [-8.404, 10.587, -10.828], [0.728, 1.395, -10.784], [-6.044, 10.244, -9.9], [2.402, 5.792, -9.873], [-8.916, 13.07, -9.842], [-3.915, 6.022, -9.123], [-1.949, 8.067, -8.813], [-1.854, 3.837, -8.556], [-6.01, 8.186, -8.58], [2.266, 3.659, -8.54], [-6.049, 12.281, -8.514], [-6.787, 15.034, -9.06], [-8.217, 12.074, -7.235], [-3.89, 8.15, -7.129], [-0.017, 7.914, -7.135], [0.194, 3.964, -7.183], [-4.033, 12.088, -7.144], [4.138, 4.093, -6.855], [-8.026, 10.088, -5.706], [-8.05, 14.012, -5.662], [-3.999, 6.029, -5.733], [-4.002, 10.114, -5.674], [-0.009, 2.09, -5.61], [0.021, 5.942, -5.695], [-2.007, 10.033, -4.257], [-6.02, 10.033, -4.257], [2.007, 6.02, -4.257], [-2.007, 6.02, -4.257], [-6.02, 14.047, -4.257], [2.007, 2.007, -4.257], [-6.02, 8.027, -2.838], [-6.02, 12.04, -2.838], [-2.007, 4.013, -2.838], [-2.007, 8.027, -2.838], [-10.033, 12.04, -2.838], [2.007, 4.013, -2.838], [0.0, 8.027, -1.419], [-4.013, 8.027, -1.419], [4.013, 4.013, -1.419], [0.0, 4.013, -1.419], [-4.013, 12.04, -1.419], [-8.027, 12.04, -1.419], [-4.013, 6.02, 0.0], [-4.013, 10.033, 0.0], [0.0, 2.007, 0.0], [0.0, 6.02, 0.0], [-8.027, 10.033, 0.0], [-8.027, 14.047, 0.0], [2.007, 6.02, 1.419], [-2.007, 6.02, 1.419], [-6.02, 14.047, 1.419], [2.007, 2.007, 1.419], [-2.007, 10.033, 1.419], [-6.02, 10.033, 1.419], [-2.007, 4.013, 2.838], [-2.007, 8.027, 2.838], [-10.033, 12.04, 2.838], [2.007, 4.013, 2.838], [-6.02, 8.027, 2.838], [-6.02, 12.04, 2.838], [4.013, 4.013, 4.257], [0.0, 4.013, 4.257], [-4.013, 12.04, 4.257], [-8.027, 12.04, 4.257], [0.0, 8.027, 4.257], [-4.013, 8.027, 4.257], [0.004, 2.031, 5.688], [0.016, 6.013, 5.693], [-8.015, 10.012, 5.646], [-8.033, 14.041, 5.63], [-4.049, 6.014, 5.701], [-4.029, 10.048, 5.712], [-6.014, 13.964, 6.994], [-2.026, 5.939, 7.09], [-6.062, 10.113, 7.125], [-9.994, 14.08, 7.071], [-6.055, 6.014, 7.181], [2.017, 5.97, 7.143], [-10.167, 11.955, 8.256], [-1.993, 3.973, 8.573], [-6.012, 8.146, 8.57], [-6.227, 12.104, 8.589], [-2.14, 7.895, 8.56], [2.201, 3.969, 8.655], [-8.194, 8.204, 9.976], [-8.297, 12.395, 9.948], [0.028, 3.772, 9.935], [-0.018, 7.87, 10.008], [-4.079, 7.984, 10.244], [0.772, 1.02, 10.473], [-2.116, 10.032, 10.55], [2.887, 2.997, 11.258], [-8.43, 10.266, 11.288], [0.022, 5.809, 11.321], [-6.755, 14.662, 12.2], [2.382, 5.47, 12.242], [-3.78, 11.47, 12.369], [-4.563, 4.583, 12.428], [-2.647, 6.58, 12.766], [-5.716, 9.463, 12.8], [-8.652, 12.559, 13.082], [0.339, 3.455, 13.014], [-9.17, 9.155, 14.185], [-0.12, 0.053, 14.27], [0.899, 6.946, 14.205], [-6.137, 6.088, 14.249], [-4.103, 8.098, 15.172], [-7.096, 11.138, 15.279], [-1.117, 5.04, 15.3], [1.923, 2.068, 15.327], [-6.639, 8.613, 15.878], [-3.62, 5.545, 15.894], [-9.631, 11.59, 15.949], [-0.603, 2.552, 15.983], [-1.626, 7.573, 16.996], [-4.614, 10.597, 17.036], [-7.611, 13.601, 17.078], [1.398, 4.567, 17.056], [-5.024, 7.188, 18.114], [-8.013, 10.184, 18.153], [1.003, 1.149, 18.178], [-2.02, 4.183, 18.142], [-2.995, 9.216, 19.282], [-5.986, 12.204, 19.315], [3.028, 3.177, 19.298], [0.005, 6.21, 19.29], [-2.537, 6.681, 19.895], [-5.529, 9.668, 19.928], [-8.528, 12.674, 19.92], [0.49, 3.668, 19.911], [-4.521, 4.69, 21.055], [-7.511, 7.684, 21.095], [-10.514, 10.69, 21.065], [-1.496, 1.684, 21.028], [-3.902, 8.293, 22.176], [-6.89, 11.317, 22.216], [2.128, 2.284, 22.155], [-0.903, 5.29, 22.133]]}}, {"contact_face": "(110)", "contact_strains_percent": [3.1, -1.3], "area_angstrom2": 96.6, "formula": "Ga24Ge96Y32", "electron_barrier_eV": 0.38, "hole_barrier_eV": 0.28, "interface_energy_J_per_m2": -0.08, "k_mesh": [4, 2, 1], "largest_force_eV_per_angstrom": 0.073, "relaxation_settled": true, "thickest_mixed_layer_angstrom": 0.0, "contact_atoms": 56, "contact_atoms_over_3.6_angstrom_from_the_semiconductors": 40, "structure_from_the_learned_potential": {"lattice_angstrom": [[8.027, 0.0, 0.0], [0.0, 12.04, 0.0], [-0.017, 4.765, 36.911]], "species": ["Ga", "Ga", "Ga", "Ga", "Ga", "Ga", "Ga", "Ga", "Y", "Y", "Y", "Y", "Y", "Y", "Y", "Y", "Ge", "Ge", "Ge", "Ge", "Ge", "Ge", "Ge", "Ge", "Ge", "Ge", "Ge", "Ge", "Ge", "Ge", "Ge", "Ge", "Ge", "Ge", "Ge", "Ge", "Ge", "Ge", "Ge", "Ge", "Ge", "Ge", "Ge", "Ge", "Ge", "Ge", "Ge", "Ge", "Ge", "Ge", "Ge", "Ge", "Ge", "Ge", "Ge", "Ge", "Ge", "Ge", "Ge", "Ge", "Ge", "Ge", "Ge", "Ge", "Ge", "Ge", "Ge", "Ge", "Ge", "Ge", "Ge", "Ge", "Ge", "Ge", "Ge", "Ge", "Ge", "Ge", "Ge", "Ge", "Ge", "Ge", "Ge", "Ge", "Ge", "Ge", "Ge", "Ge", "Ge", "Ge", "Ge", "Ge", "Ge", "Ge", "Ge", "Ge", "Ge", "Ge", "Ge", "Ge", "Ge", "Ge", "Ge", "Ge", "Ge", "Ge", "Ge", "Ge", "Ge", "Ge", "Ge", "Ge", "Y", "Y", "Y", "Y", "Y", "Y", "Y", "Y", "Ga", "Ga", "Ga", "Ga", "Ga", "Ga", "Ga", "Ga", "Y", "Y", "Y", "Y", "Y", "Y", "Y", "Y", "Ga", "Ga", "Ga", "Ga", "Ga", "Ga", "Ga", "Ga", "Y", "Y", "Y", "Y", "Y", "Y", "Y", "Y"], "cartesian_positions_angstrom": [[8.036, 11.467, -15.068], [4.021, 11.465, -15.058], [8.036, 5.383, -15.034], [4.023, 5.37, -15.033], [5.976, 9.942, -14.378], [2.068, 9.94, -14.376], [2.016, 3.904, -14.248], [6.031, 3.905, -14.248], [6.011, 6.887, -13.371], [2.032, 6.887, -13.369], [2.021, 0.956, -13.364], [6.02, 0.959, -13.366], [8.034, 10.027, -12.276], [4.024, 10.056, -11.965], [8.035, 4.048, -11.979], [4.022, 4.05, -11.979], [8.036, 1.114, -11.387], [8.037, 7.008, -11.372], [4.024, 1.105, -11.352], [4.024, 7.026, -11.321], [2.012, 6.202, -10.074], [6.037, 6.205, -10.074], [6.036, 1.822, -10.052], [2.012, 1.822, -10.054], [1.545, 10.04, -9.905], [6.493, 10.043, -9.906], [6.04, 4.017, -8.76], [2.009, 4.016, -8.759], [1.971, 8.109, -8.459], [6.069, 8.112, -8.457], [1.972, 11.965, -8.448], [6.068, 11.964, -8.445], [4.022, 4.02, -7.248], [8.035, 4.02, -7.231], [4.018, 8.057, -7.104], [4.019, 12.014, -7.095], [8.032, 7.991, -7.014], [8.033, 0.041, -7.007], [4.015, 2.019, -5.724], [4.015, 6.015, -5.724], [4.014, 10.033, -5.658], [0.001, 2.063, -5.678], [0.001, 5.973, -5.678], [0.001, 10.034, -5.651], [6.02, 10.033, -4.257], [6.02, 2.007, -4.257], [6.02, 6.02, -4.257], [2.007, 10.033, -4.257], [2.007, 2.007, -4.257], [2.007, 6.02, -4.257], [6.02, 12.04, -2.838], [6.02, 4.013, -2.838], [6.02, 8.027, -2.838], [2.007, 12.04, -2.838], [2.007, 4.013, -2.838], [2.007, 8.027, -2.838], [0.0, 8.027, -1.419], [0.0, 0.0, -1.419], [0.0, 4.013, -1.419], [4.013, 8.027, -1.419], [4.013, 0.0, -1.419], [4.013, 4.013, -1.419], [0.0, 10.033, 0.0], [0.0, 2.007, 0.0], [0.0, 6.02, 0.0], [4.013, 10.033, 0.0], [4.013, 2.007, 0.0], [4.013, 6.02, 0.0], [2.007, 6.02, 1.419], [2.007, 10.033, 1.419], [2.007, 2.007, 1.419], [6.02, 6.02, 1.419], [6.02, 10.033, 1.419], [6.02, 2.007, 1.419], [2.007, 8.027, 2.838], [2.007, 12.04, 2.838], [2.007, 4.013, 2.838], [6.02, 8.027, 2.838], [6.02, 12.04, 2.838], [6.02, 4.013, 2.838], [4.013, 4.013, 4.257], [4.013, 8.027, 4.257], [4.013, 0.0, 4.257], [8.027, 4.013, 4.257], [8.027, 8.027, 4.257], [8.027, 0.0, 4.257], [4.01, 6.036, 5.689], [4.009, 10.034, 5.651], [4.014, 1.986, 5.722], [8.023, 6.036, 5.689], [8.022, 10.034, 5.651], [8.027, 1.987, 5.722], [6.014, 10.032, 7.044], [2.001, 10.032, 7.044], [2.002, 6.101, 7.126], [6.015, 6.101, 7.126], [2.007, 1.927, 7.193], [6.02, 1.928, 7.193], [6.013, 4.04, 8.494], [2.0, 4.04, 8.494], [6.013, 8.13, 8.58], [2.0, 8.13, 8.58], [1.999, 11.889, 8.635], [6.012, 11.889, 8.635], [8.015, 4.962, 10.01], [4.002, 4.962, 10.009], [8.02, 8.655, 10.011], [4.006, 8.655, 10.012], [4.006, 11.242, 10.051], [8.019, 11.242, 10.051], [1.997, 3.597, 10.98], [6.01, 3.597, 10.98], [6.009, 6.762, 11.532], [1.995, 6.762, 11.532], [6.013, 0.758, 11.671], [2.0, 0.758, 11.671], [8.014, 9.863, 12.759], [4.0, 9.864, 12.76], [4.004, 3.924, 12.976], [8.018, 3.923, 12.977], [4.006, 6.944, 13.86], [8.019, 6.944, 13.859], [8.018, 0.925, 13.927], [4.005, 0.924, 13.927], [1.996, 11.368, 14.412], [6.01, 11.368, 14.412], [6.011, 5.453, 14.551], [1.998, 5.452, 14.551], [1.999, 2.365, 15.667], [1.999, 8.428, 15.6], [6.011, 2.365, 15.667], [6.013, 8.428, 15.599], [8.018, 11.541, 16.741], [8.018, 5.558, 16.781], [4.004, 11.541, 16.74], [4.004, 5.556, 16.783], [8.019, 8.584, 17.88], [8.018, 2.545, 17.909], [4.006, 8.585, 17.88], [4.005, 2.55, 17.913], [1.999, 7.048, 18.508], [1.996, 0.989, 18.491], [6.011, 7.048, 18.509], [6.013, 0.989, 18.491], [1.996, 4.048, 19.63], [2.0, 10.059, 19.656], [6.015, 4.048, 19.63], [6.013, 10.059, 19.656], [8.018, 1.189, 20.771], [8.019, 7.211, 20.785], [4.004, 1.18, 20.753], [4.004, 7.208, 20.786]]}, "structure_relaxed_in_r2scan": {"lattice_angstrom": [[8.027, 0.0, 0.0], [0.0, 12.04, 0.0], [-0.017, 4.829, 36.939]], "species": ["Ga", "Ga", "Ga", "Ga", "Ga", "Ga", "Ga", "Ga", "Y", "Y", "Y", "Y", "Y", "Y", "Y", "Y", "Ge", "Ge", "Ge", "Ge", "Ge", "Ge", "Ge", "Ge", "Ge", "Ge", "Ge", "Ge", "Ge", "Ge", "Ge", "Ge", "Ge", "Ge", "Ge", "Ge", "Ge", "Ge", "Ge", "Ge", "Ge", "Ge", "Ge", "Ge", "Ge", "Ge", "Ge", "Ge", "Ge", "Ge", "Ge", "Ge", "Ge", "Ge", "Ge", "Ge", "Ge", "Ge", "Ge", "Ge", "Ge", "Ge", "Ge", "Ge", "Ge", "Ge", "Ge", "Ge", "Ge", "Ge", "Ge", "Ge", "Ge", "Ge", "Ge", "Ge", "Ge", "Ge", "Ge", "Ge", "Ge", "Ge", "Ge", "Ge", "Ge", "Ge", "Ge", "Ge", "Ge", "Ge", "Ge", "Ge", "Ge", "Ge", "Ge", "Ge", "Ge", "Ge", "Ge", "Ge", "Ge", "Ge", "Ge", "Ge", "Ge", "Ge", "Ge", "Ge", "Ge", "Ge", "Ge", "Ge", "Y", "Y", "Y", "Y", "Y", "Y", "Y", "Y", "Ga", "Ga", "Ga", "Ga", "Ga", "Ga", "Ga", "Ga", "Y", "Y", "Y", "Y", "Y", "Y", "Y", "Y", "Ga", "Ga", "Ga", "Ga", "Ga", "Ga", "Ga", "Ga", "Y", "Y", "Y", "Y", "Y", "Y", "Y", "Y"], "cartesian_positions_angstrom": [[8.035, 11.443, -15.072], [4.022, 11.449, -15.062], [8.034, 5.365, -15.042], [4.021, 5.363, -15.05], [5.968, 9.924, -14.37], [2.076, 9.924, -14.37], [2.017, 3.905, -14.28], [6.026, 3.905, -14.28], [6.009, 6.898, -13.396], [2.034, 6.898, -13.395], [2.023, 0.95, -13.391], [6.019, 0.95, -13.391], [8.035, 10.053, -12.291], [4.021, 10.081, -11.961], [8.034, 4.074, -11.999], [4.021, 4.08, -12.0], [8.034, 1.102, -11.394], [8.034, 7.084, -11.39], [4.021, 1.095, -11.345], [4.021, 7.114, -11.323], [2.002, 6.204, -10.112], [6.039, 6.204, -10.112], [6.041, 1.812, -10.043], [2.001, 1.811, -10.043], [1.474, 10.028, -9.879], [6.563, 10.029, -9.881], [6.034, 4.018, -8.748], [2.003, 4.018, -8.748], [1.965, 8.083, -8.457], [6.07, 8.085, -8.458], [1.967, 11.954, -8.435], [6.068, 11.954, -8.436], [4.018, 4.018, -7.237], [8.031, 4.017, -7.22], [4.017, 8.045, -7.102], [4.017, 12.012, -7.085], [8.03, 7.978, -7.007], [8.03, 0.038, -6.993], [4.014, 2.02, -5.722], [4.014, 6.011, -5.722], [4.014, 10.024, -5.658], [0.001, 2.06, -5.67], [0.001, 5.968, -5.669], [0.001, 10.025, -5.651], [6.02, 10.033, -4.257], [6.02, 2.007, -4.257], [6.02, 6.02, -4.257], [2.007, 10.033, -4.257], [2.007, 2.007, -4.257], [2.007, 6.02, -4.257], [6.02, 12.04, -2.838], [6.02, 4.013, -2.838], [6.02, 8.027, -2.838], [2.007, 12.04, -2.838], [2.007, 4.013, -2.838], [2.007, 8.027, -2.838], [0.0, 8.027, -1.419], [0.0, 0.0, -1.419], [0.0, 4.013, -1.419], [4.013, 8.027, -1.419], [4.013, 0.0, -1.419], [4.013, 4.013, -1.419], [0.0, 10.033, 0.0], [0.0, 2.007, 0.0], [0.0, 6.02, 0.0], [4.013, 10.033, 0.0], [4.013, 2.007, 0.0], [4.013, 6.02, 0.0], [2.007, 6.02, 1.419], [2.007, 10.033, 1.419], [2.007, 2.007, 1.419], [6.02, 6.02, 1.419], [6.02, 10.033, 1.419], [6.02, 2.007, 1.419], [2.007, 8.027, 2.838], [2.007, 12.04, 2.838], [2.007, 4.013, 2.838], [6.02, 8.027, 2.838], [6.02, 12.04, 2.838], [6.02, 4.013, 2.838], [4.013, 4.013, 4.257], [4.013, 8.027, 4.257], [4.013, 0.0, 4.257], [8.027, 4.013, 4.257], [8.027, 8.027, 4.257], [8.027, 0.0, 4.257], [4.01, 6.029, 5.664], [4.011, 10.035, 5.665], [4.013, 1.996, 5.703], [8.024, 6.029, 5.664], [8.024, 10.035, 5.665], [8.026, 1.996, 5.703], [6.017, 10.039, 7.071], [2.003, 10.039, 7.071], [2.003, 6.109, 7.081], [6.016, 6.109, 7.081], [2.006, 1.916, 7.162], [6.019, 1.916, 7.162], [6.018, 4.05, 8.449], [2.005, 4.05, 8.449], [6.014, 8.092, 8.57], [2.001, 8.092, 8.57], [2.001, 11.915, 8.66], [6.014, 11.915, 8.66], [8.02, 4.999, 9.998], [4.006, 5.0, 9.999], [8.02, 8.625, 10.016], [4.007, 8.625, 10.016], [4.007, 11.132, 10.067], [8.02, 11.131, 10.067], [1.997, 3.522, 10.942], [6.011, 3.522, 10.942], [6.011, 6.779, 11.556], [1.997, 6.779, 11.556], [6.013, 0.663, 11.659], [2.0, 0.663, 11.659], [8.019, 9.864, 12.794], [4.006, 9.864, 12.795], [4.004, 3.896, 12.992], [8.017, 3.896, 12.993], [4.004, 6.94, 13.868], [8.017, 6.941, 13.868], [8.019, 0.934, 13.893], [4.006, 0.934, 13.894], [1.998, 11.395, 14.464], [6.012, 11.395, 14.464], [6.01, 5.426, 14.537], [1.998, 5.426, 14.537], [1.999, 2.352, 15.682], [1.998, 8.437, 15.633], [6.012, 2.352, 15.682], [6.011, 8.437, 15.633], [8.018, 11.559, 16.766], [8.018, 5.579, 16.799], [4.005, 11.556, 16.764], [4.004, 5.577, 16.802], [8.018, 8.586, 17.907], [8.018, 2.544, 17.929], [4.004, 8.589, 17.906], [4.005, 2.553, 17.933], [1.997, 7.052, 18.529], [1.996, 0.994, 18.533], [6.011, 7.052, 18.529], [6.014, 0.994, 18.533], [1.991, 4.065, 19.625], [1.994, 10.075, 19.66], [6.019, 4.066, 19.624], [6.014, 10.075, 19.66], [8.018, 1.245, 20.806], [8.017, 7.241, 20.802], [4.004, 1.227, 20.777], [4.004, 7.242, 20.799]]}}], "notes_on_the_results": {"notes": ["at electron barriers under 0.28 eV the Fermi level is inside r²SCAN's own conduction band, whose electrons may hold the barrier up", "at hole barriers under 0.02 eV the Fermi level is inside r²SCAN's own valence band, whose holes may hold the barrier up", "in 3 of its 4 cells the two crystals have mixed, so the interface isn't abrupt: the barrier there is that of the mixed layer found, and not of the contact's own crystal and face, and the interface energy includes the heat of that reaction, as far as this thin cell and short search let it go", "the search could add or remove atoms at the chemical potentials given, as if from a reservoir, and the interface energy includes what that gained; had the two crystals been their only source, with pure elements left over, the same cells would give 0.37 J/m², or less if those elements reacted in turn"]}, "run_times": ["structure search with the learned potential PET-MAD, 8 runs (86 to 164 atoms): 372 to 827 s each on 16 vCPUs (AMD EPYC).", "r²SCAN relaxation in our DFT code, 4 runs (86 to 156 atoms): 101 to 363 s each on 16 vCPUs (AMD EPYC, Intel Xeon).", "r²SCAN single point in our DFT code (109 atoms): 385 s on 16 vCPUs (AMD EPYC).", "r²SCAN single point in our DFT code (86 atoms): 224 s on 16 vCPUs (Intel Xeon).", "r²SCAN single point in our DFT code, 2 runs (152 to 156 atoms): 81 to 126 s each on 60 vCPUs (AMD EPYC)."]}